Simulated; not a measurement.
{"property": "capture of carriers at a defect's level", "host": "wurtzite GaN", "formula": "GaN", "space_group": "P6_3mc", "defect": "Fe on a site of Ga next to Mg on a site of Ga", "symbol": "Fe_Ga–Mg_Ga", "level": "(0/-1)", "series": ["Capture at the levels of Fe_Ga–Mg_Ga in wurtzite GaN", "Capture at the (0/-1) level of Fe_Ga in wurtzite GaN, alone and with a neighbouring defect", "Capture at the (0/-1) level of Mg_Ga in wurtzite GaN, alone and with a neighbouring defect"], "method": "Every value is calculated by DFT, and not measured, in our plane-wave PAW DFT code. Each is under its method's name: the screened hybrid HSE06; DD-r²SCAN, which is r²SCAN with a share of 1/ε∞ = 0.184 of unscreened exact exchange; the middle-range hybrid HISS; or plain r²SCAN, whose gap is too narrow. The cell has 156 sites, on r²SCAN's lattice, with one mean-value k-point and smooth cutoffs centred on 480 eV (HSE06 and HISS) and 510 eV (DD-r²SCAN and r²SCAN). Each charge's start came from a search of many sites, shapes and spins in r²SCAN and HSE06, on an earlier build. HSE06 relaxed those starts. To find two states that a downhill path joins, one charge's structure is then given the other charge and relaxed. Each method relaxed both states at those spins, and followed each along the line through the minima, with closed shells kept unpolarised. Lower electronic states were searched for at both minima's structures, and not at the other points. The points take a looser SCF tolerance than the default, which moved a test's energy by under 0.2 meV. Where the carrier leaves its orbital on the defect, the difference of the two curves is extended as a straight line. Levels have Kumagai and Oba's correction (Phys. Rev. B 89, 195205), and count from that method's own band edges. The ions beyond the cell are added, as a second vibration that a point charge displaces, to the relaxation energies, Huang–Rhys factors, light, barriers and cross-sections. Cross-sections follow Alkauskas, Yan and Van de Walle (Phys. Rev. B 90, 075202), on each method's anharmonic curves. All take HSE06's electron–phonon coupling with the bands within 26 meV of the edge, uncorrected for the cell's charge, and a point charge's Sommerfeld factor at HSE06's harmonic mean mass. That analysis is by our own code. There is no spin–orbit coupling, dispersion term, vibrational entropy or narrowing of the gap by vibrations.", "lab_check": {"result": "This kind missed most of the marks that were set before it was compared with measurements. Only its levels passed. The figures are HSE06's, mostly for Si, Ge and GaN, and no gate oxide or silicon nitride was checked.", "levels": "Passed in HSE06 and DD-r²SCAN, and missed in the other two. 55 of 57 were found, and missed by 0.13 eV on average (10% of the gap), and by up to 0.67. DD-r²SCAN's missed by 0.13, HISS's by 0.18 and r²SCAN's by 0.28. Differences within a host missed by 0.14 eV, which is 90% of their mean size, though those over 0.2 eV had the right sign in 93% of pairs. The only three in oxides (Ga₂O₃ and ZnO) were all about 0.4 eV too shallow (34 to 71% of their depth). HSE06's gaps of GaN and AlN are 8% too narrow, and the other hybrids' 5 to 16% too wide. Oxides' gaps may be further off.", "relaxation_energies": "Missed. 20 were too large by 0.17 eV on average (53% of the measured mean), as an offset and not a factor, and the other hybrids' were larger still. In GaN about 0.07 eV of that comes from how the measured ones are defined. Changes within a host were good to 28%, and those over 0.1 eV had the right sign in 96% of pairs. Ten phonon energies were 37% too low, largely as they leave out the ions beyond the cell.", "light": "Missed. All 16 energies were too low, by 0.45 eV on average (17%; DD-r²SCAN's missed by 12% and HISS's by 11%) and by up to 1.3 in ZnO, though changes over 0.2 eV within a host all had the right sign. Ten widths in GaN were within 11% on average, but their order was unreliable.", "cross_sections": "Missed badly. 30 of 44 got a value. The 16 that release under three times their relaxation energy were off by a median factor of 10, and by up to 10⁵. The other 14 were off by a median factor of about 6,000, and by up to 10¹⁰ or more, nearly all too low, as were all 7 at attractive centres.", "barriers": "Missed. The cross-sections' own had a value for only 11, which missed by 0.02 eV on average, or as much as their size. Of the 16 classical barriers on the curves, 8 were under 0.1 eV, and the rest were 0.12 to 2.3 eV. So a high barrier or a small cross-section here doesn't show that the real capture is slow."}, "known_error": "A random sample, of 69 levels of 25 defects, was repeated in HSE06 in a cell about twice as large, at one k-point. In gaps over 2 eV the levels moved by 0.3% of the gap on average, the relaxation energies by 1.5% of their mean and the barriers by 5% of theirs. In narrower gaps those were 1.3%, 7% and 27%, the last mostly in a few cases. Cross-sections typically moved under twofold, but at worst by over 10⁵ (in Ge). By the later, fuller set of those repeats, about one in nine distances between the minima, and one in seven Huang–Rhys factors, moved by 10% or more. Searching 26 crossings in all coordinates changed their barriers by about 20% of their mean, and lowered 5 by over 0.1 eV. In a small cell, VASP's HSE06 repeated 172 sums of the two relaxation energies to 0.3% of their mean in the wider gaps, and to 0.5% in the narrower. In one more it ended in another electronic state, and was 55% higher. A barrier that rests on an extended curve is rough. Searching 61 defects again, with three times the random moves, found a lower state at 7 of their 183 stable charges (4%).", "definitions": "Q is the mass-weighted distance along the straight line from the higher charge's minimum (x = 0) to the lower's (x = 1). A charge's relaxation energy is its energy at the other's structure above its own minimum. Its phonon energy is from the cell's curvature along Q about that minimum, and its Huang–Rhys factor counts the phonons in its relaxation. A barrier on the curves is the least classical energy at which the two states meet, with the carrier at its band's edge. Tunnelling or a crossing off the line can make a real activation energy far lower, and a repulsive centre's field adds to it. Marcus's is (released − λ)²/4λ, for the mean relaxation energy λ, where the two are within twofold. A capture is inverted if it releases more than the final charge's relaxation energy. Light's energies are vertical ones, between the level and that band's edge. They're given where they lie in the gap and both charges keep the carrier on the defect, and don't show that it glows. A width is at half height, for a Gaussian. It takes one vibration along the line for all those in the cell, and so is narrower than they would give wherever soft and stiff ones both take part. A cross-section is for direct capture by many phonons alone, into one final structure, and is the coefficient over √(3kT/m), with the density-of-states mass. It leaves out capture through excited or hydrogen-like states, other vibrations, Auger capture and light, so a real one can be far larger. The carrier is taken to be in its band, though many oxides trap holes by themselves. A host's atom between the sites, with an empty site beside it, has sometimes just swung aside by about 1 Å, with its bonds whole. A small v is a vacancy.", "band_gap_eV": {"HSE06": 3.21, "DD-r²SCAN": 3.69, "HISS": 4.06, "r²SCAN": 2.36}, "level_above_valence_band_eV": {"HSE06": 0.57, "DD-r²SCAN": 0.73, "HISS": 0.65, "r²SCAN": 0.53}, "distance_between_the_minima_u½Å": {"HSE06": 1.11, "DD-r²SCAN": 1.09, "HISS": 1.28, "r²SCAN": 1.08}, "longest_move_of_an_atom_Å": {"HSE06": 0.1, "DD-r²SCAN": 0.09, "HISS": 0.08, "r²SCAN": 0.1}, "part_of_each_relaxation_energy_from_ions_beyond_the_cell_eV": 0.14, "states": [{"charge": 0, "net_spin_μB": 4, "structure_in_HSE06": "One Fe lies on a 4-fold site of Ga, with 4 N at 1.85 to 1.93 Å. One Mg lies on a 4-fold site of Ga, with 4 N at 2.02 to 2.14 Å. Those two atoms are 3.15 Å apart.", "relaxation_is_a_rough_one_from_an_extended_curve_in": "r²SCAN", "relaxation_energy_eV": {"HSE06": 0.38, "DD-r²SCAN": 0.37, "HISS": 0.48, "r²SCAN": 0.36}, "phonon_energy_meV": {"HSE06": 43, "DD-r²SCAN": 43, "HISS": 42, "r²SCAN": 42}, "Huang_Rhys_factor": {"HSE06": 7.1, "DD-r²SCAN": 6.9, "HISS": 9.6, "r²SCAN": 6.8}}, {"charge": -1, "net_spin_μB": 5, "structure_in_HSE06": "One Fe lies on a 4-fold site of Ga, with 4 N at 1.92 to 1.98 Å. One Mg lies on a 4-fold site of Ga, with 4 N at 2.03 to 2.05 Å. Those two atoms are 3.16 Å apart.", "relaxation_energy_eV": {"HSE06": 0.51, "DD-r²SCAN": 0.48, "HISS": 0.56, "r²SCAN": 0.48}, "phonon_energy_meV": {"HSE06": 50, "DD-r²SCAN": 49, "HISS": 47, "r²SCAN": 48}, "Huang_Rhys_factor": {"HSE06": 8.9, "DD-r²SCAN": 8.5, "HISS": 10.0, "r²SCAN": 8.4}}], "electron_capture": {"reaction": "Fe_Ga–Mg_Ga(0) + e⁻ → Fe_Ga–Mg_Ga(-1)", "centre": "neutral", "energy_released_eV": {"HSE06": 2.65, "DD-r²SCAN": 2.96, "HISS": 3.41, "r²SCAN": 1.83}, "barrier_on_the_curves_eV": {"HISS": "over 2.5"}, "Marcus's_barrier_eV": {"HSE06": "over 2.5", "DD-r²SCAN": "over 2.5", "HISS": "over 2.5", "r²SCAN": 1.18}, "emitted_light_eV": {"HSE06": 2.14, "DD-r²SCAN": 2.48, "HISS": 2.86, "r²SCAN": 1.35}, "its_width_at_0_K_eV": {"HSE06": 0.43, "DD-r²SCAN": 0.42, "HISS": 0.43, "r²SCAN": 0.42}, "absorbed_light_that_frees_the_carrier_eV": {"HSE06": 3.03, "DD-r²SCAN": 3.34, "HISS": 3.89}, "doubts_on_the_cross_section": "In HSE06 the capture releases over three times its relaxation energy, where one vibration gives far too little, and other routes usually take over.", "direct_multiphonon_cross_section_at_300_K_cm²": {"HSE06": "under 1e-24", "DD-r²SCAN": "under 1e-24", "HISS": "under 1e-24", "r²SCAN": 5.1e-23}, "in_HSE06": {"coupling_eV_per_u½Å": 0.0038, "coupling_taken_at": "Fe_Ga–Mg_Ga(-1)", "Sommerfeld_factor_at_300_K": 1.0}}, "hole_capture": {"reaction": "Fe_Ga–Mg_Ga(-1) + h⁺ → Fe_Ga–Mg_Ga(0)", "centre": "attractive", "energy_released_eV": {"HSE06": 0.57, "DD-r²SCAN": 0.73, "HISS": 0.65, "r²SCAN": 0.53}, "barrier_rests_on_an_extended_curve_in": "HSE06, DD-r²SCAN, HISS and r²SCAN", "barrier_on_the_curves_eV": {"HSE06": 0.03, "HISS": 0.02, "r²SCAN": 0.02}, "Marcus's_barrier_eV": {"HSE06": 0.01, "DD-r²SCAN": 0.05, "HISS": 0.01, "r²SCAN": 0.01}, "emitted_light_eV": {"HSE06": 0.18, "DD-r²SCAN": 0.35, "HISS": 0.17}, "absorbed_light_that_frees_the_carrier_eV": {"HSE06": 1.07, "DD-r²SCAN": 1.21, "HISS": 1.2, "r²SCAN": 1.01}, "doubts_on_the_cross_section": "A value over 3.2e-14 cm² passes what s-wave scattering allows at 300 K, so it only shows that the capture is very fast.", "direct_multiphonon_cross_section_at_300_K_cm²": {"HSE06": 5.4e-14, "DD-r²SCAN": 1.1e-14, "HISS": 7.8e-14, "r²SCAN": 5.6e-14}, "its_range_among_the_hybrids_in_decades": 0.9, "in_HSE06": {"coupling_eV_per_u½Å": 0.038, "coupling_taken_at": "Fe_Ga–Mg_Ga(0)", "Sommerfeld_factor_at_300_K": 12.0, "coefficient_at_300_K_cm³_per_s": 5.4e-07, "cross_section_cm²": {"150 K": 1e-13, "450 K": 3.9e-14}, "its_activation_energy_near_300_K_eV": -0.02}}, "agreement_between_methods": {"the_level_lies": {"in the gap's lower half": "HSE06, DD-r²SCAN, HISS and r²SCAN"}, "the_lower_barrier_on_the_curves_is": {"the hole's": "HSE06, DD-r²SCAN, HISS and r²SCAN"}, "the_electron's_capture_is": {"inverted": "HSE06, DD-r²SCAN, HISS and r²SCAN"}, "the_hole's_capture_is": {"inverted": "HSE06, DD-r²SCAN, HISS and r²SCAN"}, "range_of_λ_among_the_hybrids_as_percent_of_its_mean": 20}, "atoms_in_HSE06": {"orbital_that_takes_the_carrier": "By Löwdin's projections at x = 0.5 and one k-point, which can make like atoms differ, it has 34% on N1 (mostly p), 14% on Fe1 (mostly d), 11% on N2 (mostly p) and 8% on N3 (mostly p), and 5% on the half of the atoms that is furthest from the defect.", "bonds_and_near_distances_that_change_most_Å_from_0_to_-1": ["N1–Mg1 2.141 → 2.045", "N1–Fe1 1.848 → 1.917", "N1–Ga2 1.965 → 1.909", "N1–Ga3 1.962 → 1.908", "Ga1–N2 1.997 → 1.944", "N2–Fe1 1.924 → 1.977"], "columns": "atom | place at x = 0, in Å from the defect's middle | move to x = 1, in Å | moments at x = 0 and 1, in μB | Bader charges likewise", "nearest_atoms": ["Fe1 | -0.81 0.46 -1.27 | -0.01 0.01 0.01 | 3.62 4.04 | 1.60 1.60", "Mg1 | 0.81 -0.46 1.27 | -0.02 0.01 0.02 | 0.00 0.01 | 1.69 1.69", "N1 | -0.95 0.54 0.57 | 0.05 -0.03 0.08 | -0.10 0.20 | -1.52 -1.77", "N2 | -2.38 -0.46 -1.87 | -0.04 -0.01 -0.05 | 0.08 0.15 | -1.60 -1.68", "N3 | -0.79 2.30 -1.88 | -0.02 0.04 -0.04 | 0.10 0.15 | -1.61 -1.68", "N4 | 0.78 -0.45 -1.91 | 0.04 -0.02 0.01 | 0.14 0.14 | -1.64 -1.69", "N5 | 0.78 -2.38 0.64 | 0.01 0.00 0.01 | 0.00 0.00 | -1.81 -1.80", "N6 | 2.45 0.52 0.64 | 0.01 0.00 0.01 | 0.00 0.00 | -1.80 -1.80", "N7 | 0.77 -0.44 3.32 | 0.01 -0.01 0.03 | -0.02 0.00 | -1.79 -1.80", "Ga1 | -2.39 -0.46 -3.87 | -0.02 0.00 0.00 | 0.01 0.02 | 1.68 1.69", "Ga2 | -0.82 2.36 1.31 | 0.01 -0.05 0.00 | 0.01 0.02 | 1.69 1.68", "Ga3 | -2.46 -0.47 1.31 | 0.05 0.02 0.00 | 0.02 0.02 | 1.69 1.68"]}, "curves_in_HSE06": {"columns": "x | Q in u½Å | the cell's energy in eV above its own minimum, of Fe_Ga–Mg_Ga(0) | of Fe_Ga–Mg_Ga(-1). Brackets mark a point that the curve leaves out, as one charge's electrons are changing their state there or before it, and a dash one that wasn't obtained.", "points": ["-2.92 | -3.25 | 2.605 | 5.440", "-2.16 | -2.41 | 1.406 | 3.573", "-1.44 | -1.60 | 0.609 | 2.134", "-0.72 | -0.80 | 0.150 | 1.071", "0.00 | 0.00 | 0.000 | 0.363", "0.25 | 0.28 | 0.017 | 0.204", "0.50 | 0.56 | 0.066 | 0.091", "0.75 | 0.84 | 0.143 | 0.023", "1.00 | 1.11 | 0.240 | 0.000", "1.62 | 1.80 | (0.521) | 0.141", "2.28 | 2.54 | – | 0.602", "2.94 | 3.28 | – | 1.403", "3.64 | 4.05 | – | 2.605"]}, "host_crystal": {"primitive_cell_Å": ["3.1839 0.0000 0.0000", "-1.5920 2.7574 0.0000", "0.0000 0.0000 5.1846"], "supercell_matrix": [[3, -1, 1], [-2, -3, 2], [1, -2, -2]], "nearest_image_Å": 12.6, "means_over_directions_in_r²SCAN": {"optical_permittivity": 5.43, "static_permittivity": 9.95, "mean_longitudinal_optical_phonon_meV": 91}, "masses_of_one_band_and_valley_in_HSE06": {"electron": {"density_of_states": 0.2, "harmonic_mean": 0.2}, "hole": {"density_of_states": 1.4, "harmonic_mean": 0.51}}}, "run_times": ["HSE06 relaxation and search for lower electronic states in our DFT code, 3 runs (156 atoms): 29 to 48 s each on one H100.", "HSE06 in our DFT code: both charges' relaxations, the points of both curves, and the searches for lower electronic states (156 atoms): 219 s on one H100.", "HSE06 relaxation of the perfect supercell, and band edges in the primitive cell, in our DFT code (156 atoms): 19 s on one H200.", "HSE06 electron–phonon couplings with the band edges in our DFT code (156 atoms): 159 s on one H100.", "DD-r²SCAN in our DFT code: both charges' relaxations, the points of both curves, and the searches for lower electronic states (156 atoms): 298 s on one H100.", "DD-r²SCAN relaxation of the perfect supercell, and band edges in the primitive cell, in our DFT code (156 atoms): 17 s on one H200.", "HISS in our DFT code: both charges' relaxations, the points of both curves, and the searches for lower electronic states (156 atoms): 336 s on one H100.", "HISS relaxation of the perfect supercell, and band edges in the primitive cell, in our DFT code (156 atoms): 28 s on one H200.", "r²SCAN in our DFT code: both charges' relaxations, the points of both curves, and the searches for lower electronic states (156 atoms): 1,762 s on 32 vCPUs (Intel Xeon 6975P-C).", "r²SCAN relaxation of the perfect supercell, and band edges in the primitive cell, in our DFT code (156 atoms): 12 s on one H200."]}